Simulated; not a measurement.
{"series": "Light impurities in Ti₂N, between the sites", "what_changes": "the guest", "about": "These values are gathered from the members' own records, and the series may have further members that aren't given here. A pair of members is compared in the methods that have both. The methods disagree on it if two put it in opposite orders, each by more than any stated margin, and it's otherwise too close to tell if one is within that margin. Signs are counted likewise. A percentage is null where the mean size is within the margin. Agreement between methods doesn't show that they're right.", "quantities": [{"quantity": "the static solution energy from the guest's element, in eV", "methods_and_checks": ["Calculated in VASP, in an ideal crystal, at r²SCAN's structures, which began from learned potentials' searches. The other methods are single points. We found no sound measurement for this sort of guest and host, so these values are unchecked."], "members": [{"member": "H", "note": "The guest's element is taken as H₂ gas.", "r²SCAN": -0.47, "r²SCAN+rVV10": -0.52, "PBEsol": -0.64, "RPBE": -0.28}, {"member": "He", "note": "The guest's element is taken as He gas.", "r²SCAN": 3.13, "r²SCAN+rVV10": 3.1, "PBEsol": 2.9, "RPBE": 3.25}, {"member": "B", "note": "The guest's element is taken as α-rhombohedral B.", "r²SCAN": 0.56, "r²SCAN+rVV10": 0.55, "PBEsol": 0.55, "RPBE": 0.59}, {"member": "C", "note": "The guest's element is taken as diamond, which is not its standard state. In its lowest form the guest has taken a host atom's site, and pushed that atom out. This crystal has empty places, and in the lowest interstitial at least one of its atoms has left its own site, which may take a high barrier. By the quicker settings, the guest in the undisturbed crystal lies about 0.1 eV higher, and would have a higher solution energy, a stronger binding to vacancies and perhaps a lower barrier, by up to that much. Its own record lists a doubt.", "r²SCAN": -0.58, "r²SCAN+rVV10": -0.59, "PBEsol": -0.42, "RPBE": -0.41}, {"member": "O", "note": "The guest's element is taken as O₂ gas.", "r²SCAN": -4.31, "r²SCAN+rVV10": -4.46, "PBEsol": -4.24, "RPBE": -3.47}, {"member": "F", "note": "The guest's element is taken as F₂ gas.", "r²SCAN": -2.86, "r²SCAN+rVV10": -2.98, "PBEsol": -2.5, "RPBE": -2.05}, {"member": "P", "note": "The guest's element is taken as P₂ gas, which is not its standard state. In its lowest form the guest has taken a host atom's site, and pushed that atom out. This crystal has empty places, and in the lowest interstitial at least one of its atoms has left its own site, which may take a high barrier. The values assume that such an atom stays near, though it may go off altogether and leave the guest with a vacancy. By the quicker settings, the guest in the undisturbed crystal lies about 0.6 eV higher, and would have a higher solution energy, a stronger binding to vacancies and perhaps a lower barrier, by up to that much. Its own record lists a doubt.", "r²SCAN+rVV10": -0.52, "PBEsol": -0.47, "RPBE": 0.04}, {"member": "S", "note": "The guest's element is taken as S₂ gas, which is not its standard state. In its lowest form the guest has taken a host atom's site, and pushed that atom out. This crystal has empty places, and in the lowest interstitial at least one of its atoms has left its own site, which may take a high barrier. The values assume that such an atom stays near, though it may go off altogether and leave the guest with a vacancy. By the quicker settings, the guest in the undisturbed crystal lies about 0.6 eV higher, and would have a higher solution energy, a stronger binding to vacancies and perhaps a lower barrier, by up to that much. Its own record lists a doubt.", "r²SCAN+rVV10": -0.94, "PBEsol": -1.02, "RPBE": -0.29}, {"member": "Cl", "note": "The guest's element is taken as Cl₂ gas. In its lowest form the guest has taken a host atom's site, and pushed that atom out. This crystal has empty places, and in the lowest interstitial at least one of its atoms has left its own site, which may take a high barrier. The values assume that such an atom stays near, though it may go off altogether and leave the guest with a vacancy. By the quicker settings, the guest in the undisturbed crystal lies about 0.1 eV higher, and would have a higher solution energy, a stronger binding to vacancies and perhaps a lower barrier, by up to that much. Its own record lists a doubt.", "r²SCAN": 1.56, "r²SCAN+rVV10": 1.37, "PBEsol": 1.3, "RPBE": 2.12}, {"member": "Ar", "note": "The guest's element is taken as Ar gas.", "r²SCAN": 8.07, "r²SCAN+rVV10": 7.86, "PBEsol": 7.66, "RPBE": 8.47}, {"member": "Br", "note": "The guest's element is taken as Br₂ gas, which is not its standard state.", "r²SCAN": 3.88, "r²SCAN+rVV10": 3.65, "PBEsol": 3.52, "RPBE": 4.27}, {"member": "I", "note": "The guest's element is taken as I₂ gas, which is not its standard state. This crystal has empty places, and in the lowest interstitial at least one of its atoms has left its own site, which may take a high barrier. The values assume that such an atom stays near, though it may go off altogether and leave the guest with a vacancy. By the quicker settings, the guest in the undisturbed crystal lies about 0.2 eV higher, and would have a higher solution energy, a stronger binding to vacancies and perhaps a lower barrier, by up to that much. Its own record lists a doubt.", "r²SCAN": 6.84, "r²SCAN+rVV10": 6.58, "PBEsol": 6.26, "RPBE": 6.96}]}, {"quantity": "the static migration barrier in the easiest direction, in eV", "methods_and_checks": [{"for": ["H"], "about": "Calculated in VASP, in an ideal crystal, at r²SCAN's structures, which began from learned potentials' searches. The other methods are single points. A check against measurements of hydrogen in compounds had too few cases for a verdict."}, {"for": ["He", "F", "P", "S", "Cl", "Ar", "Br", "I"], "about": "Calculated in VASP, in an ideal crystal, at r²SCAN's structures, which began from learned potentials' searches. The other methods are single points. We found no sound measurement for this sort of guest and host, so these values are unchecked."}, {"for": ["B", "C", "O"], "about": "Calculated in VASP, in an ideal crystal, at r²SCAN's structures, which began from learned potentials' searches. The other methods are single points. A check against measurements of B, C, N or O in compounds had too few cases for a verdict."}], "members": [{"member": "H", "note": "Its own record lists a doubt.", "r²SCAN": 0.08, "r²SCAN+rVV10": 0.07, "PBEsol": 0.07, "RPBE": 0.08}, {"member": "He", "note": "Its own record lists a doubt.", "r²SCAN": 0.03, "r²SCAN+rVV10": 0.03, "PBEsol": 0.04, "RPBE": 0.02}, {"member": "B", "note": "Its own record lists a doubt.", "r²SCAN": 0.53, "r²SCAN+rVV10": 0.53, "PBEsol": 0.56, "RPBE": 0.53}, {"member": "C", "note": "In its lowest form the guest has taken a host atom's site, and pushed that atom out. This crystal has empty places, and in the lowest interstitial at least one of its atoms has left its own site, which may take a high barrier. By the quicker settings, the guest in the undisturbed crystal lies about 0.1 eV higher, and would have a higher solution energy, a stronger binding to vacancies and perhaps a lower barrier, by up to that much. Its own record lists a doubt.", "r²SCAN": 0.83, "r²SCAN+rVV10": 0.83, "PBEsol": 0.85, "RPBE": 0.82}, {"member": "O", "note": "Its own record lists a doubt.", "r²SCAN": 0.5, "r²SCAN+rVV10": 0.53, "PBEsol": 0.56, "RPBE": 0.43}, {"member": "F", "r²SCAN": 0.14, "r²SCAN+rVV10": 0.15, "PBEsol": 0.14, "RPBE": 0.11}, {"member": "P", "note": "In its lowest form the guest has taken a host atom's site, and pushed that atom out. This crystal has empty places, and in the lowest interstitial at least one of its atoms has left its own site, which may take a high barrier. The values assume that such an atom stays near, though it may go off altogether and leave the guest with a vacancy. By the quicker settings, the guest in the undisturbed crystal lies about 0.6 eV higher, and would have a higher solution energy, a stronger binding to vacancies and perhaps a lower barrier, by up to that much. Its own record lists a doubt.", "r²SCAN": 0.7, "r²SCAN+rVV10": 0.66, "PBEsol": 0.51, "RPBE": 0.63}, {"member": "S", "note": "In its lowest form the guest has taken a host atom's site, and pushed that atom out. This crystal has empty places, and in the lowest interstitial at least one of its atoms has left its own site, which may take a high barrier. The values assume that such an atom stays near, though it may go off altogether and leave the guest with a vacancy. By the quicker settings, the guest in the undisturbed crystal lies about 0.6 eV higher, and would have a higher solution energy, a stronger binding to vacancies and perhaps a lower barrier, by up to that much. Its own record lists a doubt.", "r²SCAN": 0.67, "r²SCAN+rVV10": 0.63, "PBEsol": 0.62, "RPBE": 0.65}, {"member": "Cl", "note": "In its lowest form the guest has taken a host atom's site, and pushed that atom out. This crystal has empty places, and in the lowest interstitial at least one of its atoms has left its own site, which may take a high barrier. The values assume that such an atom stays near, though it may go off altogether and leave the guest with a vacancy. By the quicker settings, the guest in the undisturbed crystal lies about 0.1 eV higher, and would have a higher solution energy, a stronger binding to vacancies and perhaps a lower barrier, by up to that much. Its own record lists a doubt.", "r²SCAN": 0.27, "r²SCAN+rVV10": 0.25, "PBEsol": 0.35, "RPBE": 0.24}, {"member": "Ar", "note": "Its own record lists a doubt.", "r²SCAN": 0.03, "r²SCAN+rVV10": 0.03, "PBEsol": 0.0, "RPBE": 0.0}, {"member": "Br", "note": "Its own record lists a doubt.", "r²SCAN": 0.08, "r²SCAN+rVV10": 0.09, "PBEsol": 0.1, "RPBE": 0.09}, {"member": "I", "note": "This crystal has empty places, and in the lowest interstitial at least one of its atoms has left its own site, which may take a high barrier. The values assume that such an atom stays near, though it may go off altogether and leave the guest with a vacancy. By the quicker settings, the guest in the undisturbed crystal lies about 0.2 eV higher, and would have a higher solution energy, a stronger binding to vacancies and perhaps a lower barrier, by up to that much. With vacancies in equilibrium, r²SCAN has at most about 10^-12 of the guests as interstitials at 400 °C. Its own record lists a doubt.", "r²SCAN": 0.53, "r²SCAN+rVV10": 0.53, "PBEsol": 0.48, "RPBE": 0.45}], "agreement": {"margin": 0.03, "all methods": {"on_each_member's_sign": {"agree": 10, "disagree": 0, "too_close_to_tell": 2}, "on_each_pair's_order": {"agree": 54, "disagree": 2, "too_close_to_tell": 10}}, "r²SCAN+rVV10 against r²SCAN": {"on_each_member's_sign": {"agree": 10, "disagree": 0, "too_close_to_tell": 2}, "on_each_pair's_order": {"agree": 60, "disagree": 0, "too_close_to_tell": 6}, "mean_difference": -0.005, "mean_absolute_difference_as_percent_of_the_mean_size": 3.6, "mean_absolute_difference_in_changes_between_members_as_percent_of_their_mean_size": 6.5}, "PBEsol against r²SCAN": {"on_each_member's_sign": {"agree": 10, "disagree": 0, "too_close_to_tell": 2}, "on_each_pair's_order": {"agree": 56, "disagree": 2, "too_close_to_tell": 8}, "mean_difference": -0.00917, "mean_absolute_difference_as_percent_of_the_mean_size": 12.5, "mean_absolute_difference_in_changes_between_members_as_percent_of_their_mean_size": 21.5}, "RPBE against r²SCAN": {"on_each_member's_sign": {"agree": 10, "disagree": 0, "too_close_to_tell": 2}, "on_each_pair's_order": {"agree": 58, "disagree": 0, "too_close_to_tell": 8}, "mean_difference": -0.0283, "mean_absolute_difference_as_percent_of_the_mean_size": 8.2, "mean_absolute_difference_in_changes_between_members_as_percent_of_their_mean_size": 10.1}}}, {"quantity": "log₁₀ of a lone interstitial's diffusivity in m²/s, in the fastest direction at 400 °C, by transition-state theory with the guest's own vibrations", "methods_and_checks": [{"for": ["H"], "about": "Calculated in VASP, in an ideal crystal, at r²SCAN's structures, which began from learned potentials' searches. The other methods are single points. A check against measurements of hydrogen in compounds had too few cases for a verdict."}, {"for": ["He", "F", "P", "S", "Cl", "Ar", "Br", "I"], "about": "Calculated in VASP, in an ideal crystal, at r²SCAN's structures, which began from learned potentials' searches. The other methods are single points. We found no sound measurement for this sort of guest and host, so these values are unchecked."}, {"for": ["B", "C", "O"], "about": "Calculated in VASP, in an ideal crystal, at r²SCAN's structures, which began from learned potentials' searches. The other methods are single points. A check against measurements of B, C, N or O in compounds had too few cases for a verdict."}], "members": [{"member": "H", "note": "Its own record lists a doubt.", "r²SCAN": -6.6, "r²SCAN+rVV10": -6.6, "PBEsol": -6.6, "RPBE": -6.7}, {"member": "He", "note": "Its own record lists a doubt.", "r²SCAN": -7.4, "r²SCAN+rVV10": -7.4, "PBEsol": -7.3, "RPBE": -7.3}, {"member": "B", "note": "Its own record lists a doubt.", "r²SCAN": -11.0, "r²SCAN+rVV10": -10.9, "PBEsol": -10.7, "RPBE": -10.9}, {"member": "C", "note": "In its lowest form the guest has taken a host atom's site, and pushed that atom out. This crystal has empty places, and in the lowest interstitial at least one of its atoms has left its own site, which may take a high barrier. By the quicker settings, the guest in the undisturbed crystal lies about 0.1 eV higher, and would have a higher solution energy, a stronger binding to vacancies and perhaps a lower barrier, by up to that much. Its own record lists a doubt.", "r²SCAN": -13.4, "r²SCAN+rVV10": -13.4, "PBEsol": -13.6, "RPBE": -13.4}, {"member": "O", "note": "Its own record lists a doubt.", "r²SCAN": -10.5, "r²SCAN+rVV10": -10.7, "PBEsol": -11.0, "RPBE": -10.0}, {"member": "F", "r²SCAN": -8.3, "r²SCAN+rVV10": -8.4, "PBEsol": -8.3, "RPBE": -8.0}, {"member": "P", "note": "In its lowest form the guest has taken a host atom's site, and pushed that atom out. This crystal has empty places, and in the lowest interstitial at least one of its atoms has left its own site, which may take a high barrier. The values assume that such an atom stays near, though it may go off altogether and leave the guest with a vacancy. By the quicker settings, the guest in the undisturbed crystal lies about 0.6 eV higher, and would have a higher solution energy, a stronger binding to vacancies and perhaps a lower barrier, by up to that much. Its own record lists a doubt.", "r²SCAN": -13.1, "r²SCAN+rVV10": -12.7, "PBEsol": -11.6, "RPBE": -12.5}, {"member": "S", "note": "In its lowest form the guest has taken a host atom's site, and pushed that atom out. This crystal has empty places, and in the lowest interstitial at least one of its atoms has left its own site, which may take a high barrier. The values assume that such an atom stays near, though it may go off altogether and leave the guest with a vacancy. By the quicker settings, the guest in the undisturbed crystal lies about 0.6 eV higher, and would have a higher solution energy, a stronger binding to vacancies and perhaps a lower barrier, by up to that much. Its own record lists a doubt.", "r²SCAN": -12.2, "r²SCAN+rVV10": -11.9, "PBEsol": -11.8, "RPBE": -12.0}, {"member": "Cl", "note": "In its lowest form the guest has taken a host atom's site, and pushed that atom out. This crystal has empty places, and in the lowest interstitial at least one of its atoms has left its own site, which may take a high barrier. The values assume that such an atom stays near, though it may go off altogether and leave the guest with a vacancy. By the quicker settings, the guest in the undisturbed crystal lies about 0.1 eV higher, and would have a higher solution energy, a stronger binding to vacancies and perhaps a lower barrier, by up to that much. Its own record lists a doubt.", "r²SCAN": -9.3, "r²SCAN+rVV10": -9.2, "PBEsol": -9.9, "RPBE": -9.1}, {"member": "Ar", "note": "Its own record lists a doubt.", "r²SCAN": -7.5, "r²SCAN+rVV10": -7.5}, {"member": "Br", "note": "Its own record lists a doubt.", "r²SCAN": -8.1, "r²SCAN+rVV10": -7.9, "PBEsol": -8.2, "RPBE": -8.2}, {"member": "I", "note": "This crystal has empty places, and in the lowest interstitial at least one of its atoms has left its own site, which may take a high barrier. The values assume that such an atom stays near, though it may go off altogether and leave the guest with a vacancy. By the quicker settings, the guest in the undisturbed crystal lies about 0.2 eV higher, and would have a higher solution energy, a stronger binding to vacancies and perhaps a lower barrier, by up to that much. With vacancies in equilibrium, r²SCAN has at most about 10^-12 of the guests as interstitials at 400 °C. Its own record lists a doubt.", "r²SCAN": -11.6, "r²SCAN+rVV10": -11.7, "PBEsol": -11.3, "RPBE": -11.0}], "agreement": {"margin": 0.3, "all methods": {"on_each_member's_sign": {"agree": 12, "disagree": 0}, "on_each_pair's_order": {"agree": 57, "disagree": 0, "too_close_to_tell": 9}}, "r²SCAN+rVV10 against r²SCAN": {"on_each_member's_sign": {"agree": 12, "disagree": 0}, "on_each_pair's_order": {"agree": 61, "disagree": 0, "too_close_to_tell": 5}, "mean_difference": 0.0583, "mean_absolute_difference_as_percent_of_the_mean_size": 1.3, "mean_absolute_difference_in_changes_between_members_as_percent_of_their_mean_size": 7.1}, "PBEsol against r²SCAN": {"on_each_member's_sign": {"agree": 11, "disagree": 0}, "on_each_pair's_order": {"agree": 49, "disagree": 0, "too_close_to_tell": 6}, "mean_difference": 0.109, "mean_absolute_difference_as_percent_of_the_mean_size": 3.6, "mean_absolute_difference_in_changes_between_members_as_percent_of_their_mean_size": 21.3}, "RPBE against r²SCAN": {"on_each_member's_sign": {"agree": 11, "disagree": 0}, "on_each_pair's_order": {"agree": 52, "disagree": 0, "too_close_to_tell": 3}, "mean_difference": 0.218, "mean_absolute_difference_as_percent_of_the_mean_size": 2.5, "mean_absolute_difference_in_changes_between_members_as_percent_of_their_mean_size": 10.7}}}]}